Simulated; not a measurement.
{"formula": "Sr2ZnP2", "space_group": "Ibam", "property": "lattice thermal conductivity", "of": {"temperature_K": 600}, "method": {"name": "the phonons' Boltzmann equation with three-phonon, four-phonon and isotope scattering, and wave-like tunnelling between branches, on forces from r²SCAN+rVV10", "program": "The DFT code, phono3py 4.13 and FourPhonon 1.3, with our own scripts for the force constants", "known_error": "In our test of r²SCAN near 300 K on 7 crystals with such strongly damped phonons, it was typically a factor of 1.4 from the measured value, and mostly too low."}, "notes": ["The crystal is taken as perfectly ordered, and any mixing of its elements on one kind of site, as in a solid solution, would usually lower the conductivity, and greatly if their masses differ widely.", "The conductivity is a mean over directions, for the perfect lattice as it is at 0 K, whether or not that survives to this temperature.", "The force constants were fitted to the forces in 128 randomly displaced supercells, with Born charges found by perturbation theory with r²SCAN.", "The strongest bonds set the cubic forces' share, which says little of a loosely held atom.", "The carriers' medians are weighted by the heat that each mode carries, and that of the free path needn't be the product of the other two. These medians follow whichever modes still carry the heat, so more scattering can raise them.", "Branches are counted from the lowest at each wavevector.", "The phonons' mesh has 990 wavevectors, and a listed mode's share of the heat is that of all its equivalent wavevectors together. The modes nearest Γ also stand for the longer waves that the mesh misses, so their shares, and those of the lowest frequencies, depend on the mesh.", "Tunnelling between branches is in the conductivity, and is left out of the shares of the heat and of the medians.", "Wavevectors q are in the reciprocal axes of the conventional cell. After ≡ comes the shortest equivalent one."], "caution": "Some of these results are doubtful; see the notes after them.", "values": {"conductivity_W_per_m_K": 1.5, "conductivity_by_axis_W_per_m_K": {"a": 1.5, "b": 1.3, "c": 1.6}, "isotopically_pure_conductivity_W_per_m_K": 1.5, "conductivity_in_100_nm_grains_W_per_m_K": 1.2, "conductivity_by_axis_within_one_100_nm_grain_W_per_m_K": {"a": 1.2, "b": 0.98, "c": 1.3}, "frequency_below_which_heat_is_carried_in_100_nm_grains_cm-1": {"50%": 52, "90%": 144}, "percent_of_heat_by_the_lowest_three_branches_in_100_nm_grains": 72, "lattice_thermal_diffusivity_mm2_per_s": 0.9, "isochoric_heat_capacity_MJ_per_m3_K": 1.65, "heat_carriers": {"median_free_path_nm": 19, "median_speed_km_per_s": 2.5, "median_lifetime_ps": 6.4, "percent_of_heat_capacity_that_carries_half_the_heat": 0.68}, "frequency_below_which_heat_is_carried_cm-1": {"50%": 45, "90%": 124}, "percent_of_heat_by_frequency_cm-1": {"0 to 20": 11, "20 to 40": 36, "40 to 60": 23, "60 to 80": 9, "80 to 100": 6, "100 to 120": 4, "120 to 140": 3, "140 to 160": 2, "160 to 180": 2, "over 180": 3}, "percent_of_heat_by_branch": {"1": 24, "2": 27, "3": 28, "4": 1, "5": 2, "6": 1, "7 to 30": 17}, "modes_that_carry_the_most_heat": [{"branch": 3, "at": "q = (1/9, 1/5, 0)", "equivalent_wavevectors": 4, "frequency_cm-1": 39, "speed_km_per_s": 4.8, "lifetime_ps": 17, "percent_of_heat": 3.3}, {"branch": 3, "at": "q = (1/9, 1/5, 1/11)", "equivalent_wavevectors": 8, "frequency_cm-1": 45, "speed_km_per_s": 4.7, "lifetime_ps": 8.6, "percent_of_heat": 2.9}, {"branch": 3, "at": "q = (0, 1/5, 1/11)", "equivalent_wavevectors": 4, "frequency_cm-1": 34, "speed_km_per_s": 4.6, "lifetime_ps": 16, "percent_of_heat": 2.8}, {"branch": 2, "at": "q = (0, 1/5, 0)", "equivalent_wavevectors": 2, "frequency_cm-1": 15, "speed_km_per_s": 2.7, "lifetime_ps": 71, "percent_of_heat": 2.6}, {"branch": 3, "at": "q = (0, 1/5, 0)", "equivalent_wavevectors": 2, "frequency_cm-1": 27, "speed_km_per_s": 5.0, "lifetime_ps": 19, "percent_of_heat": 2.3}, {"branch": 3, "at": "q = (1/9, 0, 0)", "equivalent_wavevectors": 2, "frequency_cm-1": 27, "speed_km_per_s": 4.6, "lifetime_ps": 20, "percent_of_heat": 2.2}, {"branch": 3, "at": "q = (1/9, 0, 1/11)", "equivalent_wavevectors": 4, "frequency_cm-1": 37, "speed_km_per_s": 4.8, "lifetime_ps": 11, "percent_of_heat": 2.2}, {"branch": 1, "at": "q = (1/9, 0, 0)", "equivalent_wavevectors": 2, "frequency_cm-1": 16, "speed_km_per_s": 2.8, "lifetime_ps": 46, "percent_of_heat": 1.9}], "heat_capacity_weighted_anharmonic_linewidth_percent_of_frequency": 5.2, "cubic_forces_at_classical_thermal_displacements_percent_of_harmonic": 27, "four_phonon_percent_of_heat_carrying_phonons_scattering": 10, "tunnelling_percent_of_conductivity": 14}, "structure": {"cell": {"a": 6.443, "b": 12.456, "c": 6.173}, "sites": [["Sr", "8j", 0.1912, 0.3594, 0], ["Zn", "4a", 0, 0, 0.25], ["P", "8j", 0.2089, 0.1109, 0]], "relaxed_in": "r²SCAN+rVV10", "starting_structure": "a calculated one from the Open Quantum Materials Database"}, "ground_state": {"method": "r²SCAN+rVV10", "program": "dft", "energy_above_hull_meV_per_atom": 0, "magnetic_order": "none"}, "notes_on_the_results": {"notes": ["The conductivity would be 10% higher without four-phonon scattering, and 1% lower in the relaxation-time approximation.", "Our own correction for the longest sound waves, which phono3py's mesh samples poorly, gives 12% of the conductivity.", "The grains' walls are taken to scatter every phonon. The conductivity in grains includes 0.21 W/(m K) of tunnelling, which was calculated again with the walls' scattering added to the modes' widths. The values by axis within one grain include tunnelling.", "Tunnelling isn't calculated again for the mean values without four-phonon scattering and with one isotope of each element, but is held at 0.21 W/(m K).", "By the fitted force constants, the lowest optical mode at Γ is 87 cm⁻¹, moving the atoms mostly along c, with 86% of its kinetic energy on Sr and 14% on Zn; and the lowest mode of the waves that double the cell, at the zone-boundary point q = (0, 0, 1) ≡ (0, 1, 0), is 51 cm⁻¹, moving the atoms mostly along c, with 52% of its kinetic energy on Sr, 29% on Zn and 19% on P. A mode can be low because its atoms are heavy, so these shares needn't show which atom is held most loosely.", "At 600 K its phonons are strongly damped. Heat then also shifts their frequencies, which is left out, and can change the value by a third or more.", "A separate calculation of its harmonic spectrum, by frozen waves, found no imaginary mode at its own wavevectors.", "The remaining notes are on the crystal's structure and ground state.", "At its size, the gap in r²SCAN+rVV10 is typically 20 to 40% too narrow, by our tests, and can be under half the real one."]}, "run_times": {"this_property": ["Drawing of randomly displaced supercells: 2 s on 4 vCPUs (AMD EPYC).", "r²SCAN+rVV10 single point, 132 runs: from 5 s (40 atoms, 2×2×2 k-mesh) to 22 s (50 atoms, 16 k-points) on 16 vCPUs, summing to 23 min.", "r²SCAN DFPT permittivity and Born charges with their ground state (10 atoms, 96 k-points, further k-points of its own for the field's response): 22 s on 16 vCPUs (AMD EPYC).", "phono3py and FourPhonon, phonon Boltzmann transport with three-phonon scattering and randomly sampled four-phonon processes, after a fit of force constants to given forces (10 atoms, 990 three-phonon q-points): 4.5 min on 16 vCPUs (AMD EPYC).", "Together these used 7.5 vCPU-hours."]}}